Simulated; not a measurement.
{"formula": "RbGaH2", "space_group": "Pnma", "property": "lattice thermal conductivity", "of": {"temperature_K": 300}, "method": {"name": "the phonons' Boltzmann equation with three-phonon, four-phonon and isotope scattering, and wave-like tunnelling between branches, on forces from r²SCAN", "program": "The DFT code, and phono3py 4.13, with our own scripts for the force constants, the four-phonon rates and the isotopes' scattering", "known_error": "In our test of r²SCAN near 300 K on 44 crystals that are bonded in three dimensions, it lay typically 13% above single crystals' measured values and 50% above polycrystals', and one in ten was off by a factor of 2. None of those was a metal or a magnet, or held hydrogen. Our first tests had four-phonon rates from the quartic constants alone. With this record's method, on r²SCAN's or r²SCAN+rVV10's forces from the DFT code, 68 crystals' conductivities near 300 K lay a median of 12% above their measured values, and missed them by a factor of 1.3 on average. Most of those have no molecular ion."}, "notes": ["The conductivity is a mean over directions, for the perfect lattice as it is at 0 K, whether or not that survives to this temperature.", "The force constants were fitted to the forces in 86 randomly displaced supercells, with Born charges found by perturbation theory with r²SCAN.", "The strongest bonds set the cubic forces' share, which says little of a loosely held atom.", "The carriers' medians are weighted by the heat that each mode carries, and that of the free path needn't be the product of the other two. These medians follow whichever modes still carry the heat, so more scattering can raise them.", "The carriers' speed along a direction is only its part that way, and the figures that name no direction are of the mean.", "Branches are counted from the lowest at each wavevector.", "The phonons' mesh has 455 wavevectors, and a listed mode's share of the heat is that of all its equivalent wavevectors together. The modes nearest Γ also stand for the longer waves that the mesh misses, so their shares, and those of the lowest frequencies, depend on the mesh.", "Tunnelling between branches is in the conductivity, and is left out of the shares of the heat and of the medians.", "Hydrogen's zero-point motion is large, and its effect on the force constants is left out. In our test, r²SCAN gave LiH 1.5 times its measured conductivity, and NaH 3 times a pressed pellet's.", "Wavevectors q are in the reciprocal axes of the conventional cell.", "The remaining notes are on the crystal's structure and ground state.", "The gap in r²SCAN is typically 20 to 30% too narrow, by our tests."], "values": {"conductivity_W_per_m_K": 1.7, "conductivity_by_axis_W_per_m_K": {"a": 0.78, "b": 3.1, "c": 1.1}, "isotopically_pure_conductivity_W_per_m_K": 1.7, "conductivity_in_100_nm_grains_W_per_m_K": 1.4, "conductivity_by_axis_within_one_100_nm_grain_W_per_m_K": {"a": 0.64, "b": 2.6, "c": 0.87}, "frequency_below_which_heat_is_carried_in_100_nm_grains_cm-1": {"50%": 51, "90%": 230}, "percent_of_heat_by_the_lowest_three_branches_in_100_nm_grains": 43, "lattice_thermal_diffusivity_mm2_per_s": 1.2, "isochoric_heat_capacity_MJ_per_m3_K": 1.39, "heat_carriers": {"median_free_path_nm": 9.5, "median_speed_km_per_s": 1.7, "median_lifetime_ps": 6.4, "percent_of_heat_capacity_that_carries_half_the_heat": 2.9}, "heat_carriers_along_the_best_direction": {"median_speed_km_per_s": 1.6, "median_lifetime_ps": 4.9, "percent_of_heat_capacity_that_carries_half_the_heat": 4.2}, "heat_carriers_along_the_worst_direction": {"median_speed_km_per_s": 1.2, "median_lifetime_ps": 9.6, "percent_of_heat_capacity_that_carries_half_the_heat": 0.55}, "frequency_below_which_heat_is_carried_cm-1": {"50%": 45, "90%": 221}, "percent_of_heat_by_frequency_cm-1": {"0 to 100": 77, "100 to 200": 9, "200 to 300": 7, "300 to 400": 0, "400 to 500": 1, "500 to 600": 3, "over 600": 3}, "percent_of_heat_by_branch": {"1": 16, "2": 15, "3": 21, "4": 3, "5": 7, "6": 3, "7 to 48": 36}, "modes_that_carry_the_most_heat": [{"branch": 3, "at": "q = (0, 1/13, 0)", "equivalent_wavevectors": 2, "frequency_cm-1": 24, "speed_km_per_s": 4.1, "lifetime_ps": 55, "percent_of_heat": 5.4}, {"branch": 3, "at": "q = (1/7, 1/13, 0)", "equivalent_wavevectors": 4, "frequency_cm-1": 29, "speed_km_per_s": 3.6, "lifetime_ps": 17, "percent_of_heat": 2.5}, {"branch": 3, "at": "q = (0, 0, 1/5)", "equivalent_wavevectors": 2, "frequency_cm-1": 18, "speed_km_per_s": 2.5, "lifetime_ps": 44, "percent_of_heat": 2.2}, {"branch": 3, "at": "q = (0, 1/13, 1/5)", "equivalent_wavevectors": 4, "frequency_cm-1": 31, "speed_km_per_s": 3.6, "lifetime_ps": 13, "percent_of_heat": 2.0}, {"branch": 3, "at": "q = (1/7, 1/13, 1/5)", "equivalent_wavevectors": 8, "frequency_cm-1": 35, "speed_km_per_s": 3.0, "lifetime_ps": 8.4, "percent_of_heat": 1.7}, {"branch": 1, "at": "q = (0, 1/13, 1/5)", "equivalent_wavevectors": 4, "frequency_cm-1": 16, "speed_km_per_s": 1.7, "lifetime_ps": 44, "percent_of_heat": 1.6}, {"branch": 2, "at": "q = (1/7, 1/13, 1/5)", "equivalent_wavevectors": 8, "frequency_cm-1": 23, "speed_km_per_s": 1.9, "lifetime_ps": 16, "percent_of_heat": 1.4}, {"branch": 5, "at": "q = (1/7, 2/13, 1/5)", "equivalent_wavevectors": 8, "frequency_cm-1": 51, "speed_km_per_s": 2.8, "lifetime_ps": 9.3, "percent_of_heat": 1.3}], "heat_capacity_weighted_anharmonic_linewidth_percent_of_frequency": 2.9, "cubic_forces_at_classical_thermal_displacements_percent_of_harmonic": 22, "four_phonon_percent_of_heat_carrying_phonons_scattering": 10, "tunnelling_percent_of_conductivity": 7}, "structure": {"cell": {"a": 7.464, "b": 4.488, "c": 9.462}, "sites": [["Rb", "4c", 0.1235, 0.25, 0.1746], ["Ga", "4c", 0.0629, 0.25, 0.5342], ["H", "4c", 0.1003, 0.25, 0.7057], ["H", "4c", 0.2757, 0.25, 0.4821]], "relaxed_in": "r²SCAN", "starting_structure": "a measured one, of the deuterated compound, from the Crystallography Open Database"}, "ground_state": {"method": "r²SCAN", "program": "dft", "energy_above_hull_meV_per_atom": 0, "magnetic_order": "none"}, "notes_on_the_results": {"notes": ["The isotopes' scattering is by Tamura's formula, with each atom's density of modes from our own sum over 20,833 wavevectors, in place of phono3py's widths.", "The four-phonon rates are our own sum of the golden rule. Beside the quartic constants, their amplitude has the cubic ones in second order, which cancel much of the quartic term where stiff bonds swing.", "Resonances, which the three-phonon rates already count, are subtracted from the four-phonon ones, and a rate that then falls below zero is set to zero.", "The conductivity would be 12% higher without four-phonon scattering, and 2% lower in the relaxation-time approximation.", "Our own correction for the longest sound waves, which phono3py's mesh samples poorly, gives 10% of the conductivity.", "The grains' walls are taken to scatter every phonon. The conductivity in grains includes 0.11 W/(m K) of tunnelling, which was calculated again with the walls' scattering added to the modes' widths. The values by axis within one grain include tunnelling.", "Tunnelling isn't calculated again for the mean values without four-phonon scattering and with one isotope of each element, but is held at 0.11 W/(m K).", "By the fitted force constants, the lowest optical mode at Γ is 47 cm⁻¹, moving the atoms mostly along b, with 62% of its kinetic energy on Rb and 38% on Ga; and the lowest mode of the waves that double the cell, at q = (1/2, 0, 1/2), is 31 cm⁻¹, with 58% of its kinetic energy on Ga and 41% on Rb. Under 40 cm⁻¹ the fit can be off by tens of cm⁻¹, and can hide a weak instability. A mode can be low because its atoms are heavy, so these shares needn't show which atom is held most loosely.", "A separate calculation of its harmonic spectrum, by frozen waves, found no imaginary mode at its own wavevectors."]}, "run_times": {"this_property": ["Drawing of randomly displaced supercells: 2 s on 4 vCPUs (AMD EPYC).", "r²SCAN single point, 90 runs: from 7 s (48 atoms, 2×2×2 k-mesh) to 22 s (80 atoms, 8 k-points) on 16 vCPUs (AMD EPYC), summing to 17 min.", "r²SCAN DFPT permittivity and Born charges with their ground state (16 atoms, 54 k-points, 588-point k-mesh for the density and further k-points of its own for the field's response): 2.4 min on 16 vCPUs (AMD EPYC).", "phono3py and our own script, phonon Boltzmann transport with three-phonon scattering and randomly sampled four-phonon processes, after a fit of force constants to given forces (16 atoms, 455 three-phonon q-points): 14 min on 16 vCPUs (AMD EPYC).", "Together these used 9.0 vCPU-hours."]}}